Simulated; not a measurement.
{"formula": "BaUO4", "space_group": "Pbcm", "property": "surface energy and band edges", "of": {"face": "(0 0 1)", "terminations": ["O, with UO at 0.57 Å beneath it as cut", "BaO, with O at 1.49 Å beneath it as cut"]}, "method": {"name": "r²SCAN on a slab, with HSE06 for the band edges that are marked so", "program": "dft", "known_error": "In our tests on ten faces, ionisation energies were on average 0.4 eV off in HSE06 and 0.8 in r²SCAN, and up to 1.1 and 1.7 too low (MgO), and seven faces' affinities 0.3 and 0.4 eV off on average, and up to 0.9 and 1.2; the surface energy is untested."}, "notes": ["The band edges are the crystal's own, and leave out the face's states in the gap, which either side may hold.", "The cut breaks 16.9 Ba–O (2.72 to 3.10 Å) and 4.2 U–O (2.19 Å) bonds per nm², for the two new faces together.", "The slab's two sides differ, so its energy and stress are their means, and any pair of numbers is in the order of the terminations.", "The slab is bare and stoichiometric. A learned potential (PET-OMat) chose its cut and starting positions, from which r²SCAN relaxed it, with its middle held. A reconstruction may have been missed.", "The remaining notes are on the crystal's structure and ground state.", "Where empty 5f levels set the gap, that in r²SCAN can be far narrower than a hybrid functional's, and we haven't tested it against measurement.", "With spin–orbit coupling a gap in r²SCAN is usually too narrow, so it needn't be nearer the real one than the gap without."], "values": {"mean_surface_energy_J_per_m2": 0.9, "ionisation_energy_eV": [5.68, 4.31], "electron_affinity_eV": [3.3, 1.94], "ionisation_energy_hse06_eV": [6.41, 5.16], "electron_affinity_hse06_eV": [2.37, 1.12], "filled_surface_states_above_valence_top_eV": 0.15, "mean_tensile_surface_stress_averaged_over_directions_N_per_m": -0.3, "outer_atoms_move_out_from_slab_middle_A": [{"O": 0.03}, {"Ba": -0.36, "O": -0.22}]}, "structure": {"cell": {"a": 5.795, "b": 8.146, "c": 8.249}, "sites": [["Ba", "4d", 0.4798, 0.1963, 0.25], ["U", "4a", 0, 0, 0], ["O", "4c", 0.1497, 0.25, 0], ["O", "4d", 0.1205, 0.527, 0.25], ["O", "8e", 0.2944, 0.5756, 0.5697]], "relaxed_in": "r²SCAN", "starting_structure": "a calculated one from the Materials Project", "slab": {"atoms": 72, "thickness_A": 24.7, "surface_cell": {"a": 5.79, "b": 8.15, "gamma": 90.0}}}, "ground_state": {"method": "r²SCAN", "program": "dft", "energy_above_hull_meV_per_atom": 0, "magnetic_order": "none"}, "notes_on_the_results": {"notes": ["The band edges in HSE06 rest on its gap for the crystal, of 4.04 eV. Spin–orbit coupling, which is left out, may narrow this gap, as it does those of UO₃'s forms by 0.4 to 1.0 eV (Wei et al., 2025). Without it, HSE06's gaps for four of those are 0.3 to 1.3 eV wider than the measured ones.", "The values leave out spin–orbit coupling, which takes the crystal's gap from 2.37 to 1.87 eV, and can move both band edges.", "Another cut of this face gives 0.96 J/m²."]}, "run_times": {"this_property": ["The learned potential PET-OMat, first guess at the structure, which DFT may not use (24 atoms): 8 s on 4 vCPUs (Intel Xeon).", "The learned potential PET-OMat, screening and relaxations of candidate slabs, 3 runs (at most 128 atoms): from 2.1 min (1 face) to 11 min (13 faces) on 16 vCPUs, summing to 15 min.", "r²SCAN relaxation in a fixed cell, 10 runs (cell with vacuum): from 31 s (48 atoms, 6 k-points, 6 steps) to 2.9 min (144 atoms, 4 k-points, 8 steps) on 16 vCPUs (AMD EPYC), summing to 10 min.", "r²SCAN single point, 16 runs (cell with vacuum): from 19 s (48 atoms, 6 k-points) to 2.4 min (144 atoms, 6 k-points) on 16 vCPUs (AMD EPYC), summing to 13 min.", "r²SCAN single point, 4 runs: from 20 s (24 atoms, 36 k-points) to 51 s (48 atoms, 6 k-points, cell with vacuum) on 4 vCPUs (AMD EPYC), summing to 1.9 min.", "r²SCAN single point with band energies, 5 runs (cell with vacuum): from 93 s (72 atoms, 12 k-points, bands at 22 k-points) to 5.1 min (144 atoms, 6 k-points, bands at 14 k-points) on 16 vCPUs (AMD EPYC), summing to 13 min.", "r²SCAN single point with band energies, 2 runs (24 atoms, bands at 1 k-point): 17 s (24 k-points) and 19 s (36 k-points) on 4 vCPUs (AMD EPYC).", "HSE06 single point with band energies (24 atoms, 36 k-points, bands at 1 k-point): 2.9 min on 16 vCPUs (AMD EPYC).", "HSE06 single point (96 atoms, 2 k-points, cell with vacuum): 69 min on 32 vCPUs (AMD EPYC).", "HSE06 single point, 4 runs (48 atoms, 6 k-points, cell with vacuum): 15 to 22 min each on 16 vCPUs (AMD EPYC), summing to 70 min.", "Together these used 70 vCPU-hours.", "These runs were for 5 cuts of its faces together."]}}